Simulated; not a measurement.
{"formula": "SrSn3S4", "space_group": "Pm", "property": "Pockels effect", "method": {"name": "r²SCAN perturbation theory for χ⁽²⁾, the Raman tensors and the Born charges, and r²SCAN+rVV10 finite displacements for the vibrations at Γ, in a clamped cell at 0 K and at low optical frequency", "program": "The DFT code, with our own scripts for combining those by Veithen, Gonze and Ghosez's formula", "known_error": "In our tests on three crystals whose gaps in r²SCAN are under 1.5 eV, CdSe's r was 0.9 times the measured one, GaAs's 1.4 times, and CuCl's had the wrong sign."}, "notes": ["r is in Voigt's notation, with x along a, y along b and z normal to both. Symmetry gives the entries that aren't listed, and all change sign in the inverted crystal.", "Each largest value is over all polarisations of the light and directions of the field. The field's sense, which isn't given, is the one that makes r positive, and its parts' signs follow that.", "A field E changes the refractive index n by −n³rE/2.", "The electrons' and the ions' parts are given for the six largest entries only.", "Where a cation has a lone pair, as Pb, Bi and Sn can, r²SCAN can greatly overstate the polar distortion, as it did in PbTiO₃ and Sn₂P₂S₆.", "The values leave out spin–orbit coupling."], "caution": "The crystal's structure or ground state is in some doubt; see the notes after the results.", "structure": {"cell": {"a": 4.332, "b": 4.044, "c": 11.374, "beta": 92.04}, "sites": [["Sr", "1a", 0, 0, 0], ["Sn", "1a", 0.2075, 0, 0.5103], ["Sn", "1b", 0.5227, 0.5, 0.7302], ["Sn", "1b", 0.7185, 0.5, 0.2417], ["S", "1a", 0.3308, 0, 0.2518], ["S", "1a", 0.9171, 0, 0.7372], ["S", "1b", 0.4901, 0.5, 0.956], ["S", "1b", 0.8238, 0.5, 0.4628]], "relaxed_in": "r²SCAN+rVV10", "starting_structure": "a calculated one from the Open Quantum Materials Database"}, "values": {"largest_r_pm_per_V": 12.3, "largest_n3r_pm_per_V": 371, "largest_n3r_over_the_permittivity_along_the_field_pm_per_V": 10.9, "of_the_largest_r": {"light_polarised": "at θ = 13° from z and φ = 180° from x", "field": "at θ = 15° from z and φ = 180° from x", "electrons_part_pm_per_V": 1.04, "ions_part_pm_per_V": 11.3, "clamped_permittivity_along_the_field": 35.7, "vibrations_that_give_most": [{"frequency_cm-1": 57, "part_pm_per_V": 3.22, "kinetic_energy": "79% on Sn and 16% on S"}, {"frequency_cm-1": 248, "part_pm_per_V": 2.14, "kinetic_energy": "90% on S"}, {"frequency_cm-1": 157, "part_pm_per_V": 1.66, "kinetic_energy": "82% on S and 14% on Sn"}]}, "of_the_largest_n3r_over_the_permittivity": {"light_polarised": "at θ = 10° from z and φ = 180° from x", "field": "at θ = 12° from z and φ = 0° from x", "refractive_index": 3.115, "r_pm_per_V": 11.0, "electrons_part_pm_per_V": 0.57, "ions_part_pm_per_V": 10.4, "clamped_permittivity_along_the_field": 30.5, "vibrations_that_give_most": [{"frequency_cm-1": 57, "part_pm_per_V": 2.49, "kinetic_energy": "79% on Sn and 16% on S"}, {"frequency_cm-1": 248, "part_pm_per_V": 2.34, "kinetic_energy": "90% on S"}]}, "r_pm_per_V": {"r33": 11.4, "r62": -4.58, "r23": -4.36, "r11": -2.95, "r31": -2.72, "r53": -2.55, "r42": -2.21, "r21": -1.52, "r51": 1.14, "r13": -0.11}, "electrons_parts_pm_per_V": {"r33": 0.52, "r62": -0.87, "r23": -0.39, "r11": -0.71, "r31": -0.83, "r53": -0.76}, "ions_parts_pm_per_V": {"r33": 10.8, "r62": -3.71, "r23": -3.98, "r11": -2.24, "r31": -1.9, "r53": -1.79}, "refractive_indices_for_light_polarised": {"at θ = 18° from z and φ = 180° from x": 3.111, "at θ = 72° from z and φ = 0° from x": 3.319, "along b": 3.499}}, "ground_state": {"method": "r²SCAN+rVV10", "program": "dft", "energy_above_hull_meV_per_atom": 32, "magnetic_order": "none"}, "notes_on_the_results": {"notes": ["The electrons' response keeps r²SCAN's own gap, which is about 1.0 eV on its k-mesh, though a mesh can miss the band edges. The cell is clamped, as above its acoustic resonances, so the part that a piezoelectric strain adds is left out.", "The product n³r is largest for about the same light and field as r.", "The remaining notes are on the crystal's structure and ground state.", "At its size, the gap in r²SCAN+rVV10 is typically 20 to 40% too narrow, by our tests, and can be under half the real one."]}, "run_times": {"this_property": ["r²SCAN DFPT Raman tensors and χ⁽²⁾ with their ground state (8 atoms, 72 k-points, 780-point k-mesh for the density and further k-points of its own for the field's response): 14 min on 16 vCPUs (AMD EPYC).", "r²SCAN+rVV10 finite-difference Γ-point phonons with their ground state (8 atoms, 120 k-points): 2.1 min on 16 vCPUs (AMD EPYC).", "r²SCAN DFPT permittivity and Born charges with their ground state (8 atoms, 120 k-points, 360-point k-mesh for the density and further k-points of its own for the field's response): 6 s on one H100 GPU.", "Together these used 4.4 vCPU-hours and 6 s of an H100."]}}